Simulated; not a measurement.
{"formula": "Tl2SrVCl6", "space_group": "R-3", "property": "orbital make-up of the electronic states", "method": {"name": "r²SCAN+U+rVV10 (U = 1 eV on V), with Löwdin's projections of the states", "program": "our DFT code", "known_error": "In our tests on eleven compounds of Cr to Ni, VASP's U, which acts on other orbitals than our DFT code's, gave the d states 1 to 9 points more of the valence edge, in one made the lowest empty state another band's, and moved the d states' centre up by up to 0.4 eV and the anion's p down by up to 0.6 in the five where those were compared, while another choice of orbitals often changes a share by 10 to 60% of itself."}, "notes": ["Our DFT code projects the states on free atoms' orbitals, made orthogonal by Löwdin's method, and our own script averages over energy, so counts and shares are approximate.", "A shell's centre is the mean energy of the middle 80% of its filled states, over all its element's atoms, and its marks are the means around their 10% and 90% points. Its count includes its share of the bonds, so a formally empty shell has one too.", "Energies are from the valence-band top, and states are counted down to −17 eV. A shell may have gaps between its marks, so its centre is a mean and needn't be a level. Weight in a distant band can pull a mark far out, and the centre too.", "The U lowers the filled states of the shell that it acts on and raises the empty ones, so these figures depend on its size.", "The shares of the highest filled and the lowest empty state are means over any states that are degenerate with them. Those within 0.3 eV can differ, since a flatter band nearby can outweigh that state.", "The rest of the states lies in shells that aren't named, such as most elements' outer s, or in no orbital, as between the atoms. Most metals' empty p shells aren't projected on, so their neighbours' counts and shares take in part of that weight.", "The empty d shell of Sr is projected on for the shares, and not for the counts.", "The d shell of Sr is wide enough to take in part of the neighbours' states, so its weight in the filled states can be too high.", "These states are calculated without spin–orbit coupling, which would split Tl 6p.", "The remaining notes are on the crystal's structure and ground state.", "In our tests on five chlorides and bromides, the gap in r²SCAN with a U was up to 1.5 eV too narrow.", "With spin–orbit coupling a gap in r²SCAN+U+rVV10 is usually too narrow, so it needn't be nearer the real one than the gap without.", "r²SCAN+U+rVV10 can choose the wrong magnetic order, or give one to a crystal that really has none."], "values": {"filled_shells": {"Tl 6s": {"electrons_per_atom": 2.0, "centre_eV": -4.54, "lower_mark_eV": -5.8, "upper_mark_eV": -2.0}, "Tl 6p": {"electrons_per_atom": 0.7, "centre_eV": null, "lower_mark_eV": null, "upper_mark_eV": -2.6}, "V 3d": {"electrons_per_atom": 3.6, "centre_eV": -0.89, "lower_mark_eV": -4.2, "upper_mark_eV": 0.0}, "Cl 3p": {"electrons_per_atom": 5.6, "centre_eV": -3.42, "lower_mark_eV": -4.8, "upper_mark_eV": -2.4}}, "shares_within_0.3_eV_of_the_valence_band_top_percent": {"V 3d": 85, "Cl 3p": 11, "Tl 6p": 1, "Sr 4d": 1, "the rest": 1}, "shares_within_0.3_eV_of_the_conduction_band_bottom_percent": {"Tl 6p": 71, "V 3d": 8, "Sr 4d": 5, "Cl 3p": 4, "Tl 6s": 1, "the rest": 12}, "shares_of_the_highest_filled_state_percent": {"V 3d": 84, "Cl 3p": 14, "Tl 6s": 1, "the rest": 1}, "shares_of_the_lowest_empty_state_percent": {"Tl 6p": 66, "V 3d": 11, "Sr 4d": 6, "Cl 3p": 3, "the rest": 15}}, "structure": {"cell": {"a": 7.509, "c": 17.165}, "sites": [["Tl", "6c", 0, 0, 0.2643], ["Sr", "3a", 0, 0, 0], ["V", "3b", 0, 0, 0.5], ["Cl", "18f", 0.0317, 0.4386, 0.2492]], "relaxed_in": "r²SCAN+U+rVV10 (U = 1 eV on V)", "starting_structure": "a calculated one from the Alexandria database"}, "ground_state": {"method": "r²SCAN+U+rVV10", "program": "our DFT code", "energy_above_hull_meV_per_atom": 46, "magnetic_order": "antiferromagnetic"}, "notes_on_the_results": {"notes": ["Part of Tl 6p lies far down, among the s bands, which pull its lower mark down to −15.6 eV, and can pull its centre too, which comes out at −5.44 eV, so neither is given as a value.", "The remaining notes are on the crystal's structure and ground state.", "The spins lie 7.2 Å or more apart and hardly couple, so they would be paramagnetic at all but the lowest temperatures."]}, "run_times": {"this_property": ["Our DFT code, r²SCAN+U+rVV10 single point with density of states, 2 runs (20 atoms, 48 k-points, 384-point k-mesh for the density of states, spin-polarised): 2.2 to 7.8 min each on 16 vCPUs (Intel Xeon).", "Of these, the runs added for the analysis of the shells (methods run: r²SCAN+U+rVV10) used 2.1 vCPU-hours.", "Of these, the runs added for the analysis of the band edges (methods run: r²SCAN+U+rVV10) used 35 vCPU-minutes.", "A calculation may also rest on runs that weren't added for it."]}}